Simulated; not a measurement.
{"formula": "Sr3Ti2O7", "space_group": "I4/mmm", "property": "spin–orbit splittings at the band edges", "method": {"name": "r²SCAN with spin–orbit coupling", "program": "dft", "known_error": "In our tests on 11 semiconductors with no atom heavier than tellurium, r²SCAN's split-off energies were typically 5% under the measured ones (in Carrier and Wei, arXiv:cond-mat/0403409), while its gaps are usually too narrow, and its spin splittings have had only one test against measurement (Sakano et al., arXiv:1205.3005)."}, "notes": ["The bands, and so the gap, were made self-consistent with spin–orbit coupling, with no atom moved.", "The crystal has an inversion, which with time reversal keeps every level twofold, so no band's spins are split.", "Coordinates of k are in the reciprocal axes of the conventional cell.", "The remaining notes are on the crystal's structure and ground state.", "The gap in r²SCAN is typically 20 to 30% too narrow, by our tests."], "values": {"r²SCAN_gap_without_the_coupling_eV": 2.35, "r²SCAN_gap_with_the_coupling_eV": 2.34, "valence_top_at": "zone-boundary point k = (0.5, 0.5, 0)", "conduction_bottom_at": "Γ", "valence_spin_splitting_meV": 0, "valence_spin_splitting_coefficient_α_eV_Å": 0, "conduction_spin_splitting_meV": 0, "conduction_spin_splitting_coefficient_α_eV_Å": 0}, "measured": ["Measured: band gap 3.22 eV (powder, photoelectrochemical photocurrent spectrum).", "Measured: band gap 3.44 eV (powder, 295 K, diffuse reflectance).", "Measured: band gap 3.2 eV (layered perovskite)."], "structure": {"cell": {"a": 3.903, "c": 20.343}, "sites": [["Sr", "2a", 0, 0, 0], ["Sr", "4e", 0, 0, 0.1843], ["Ti", "4e", 0, 0, 0.4024], ["O", "2b", 0, 0, 0.5], ["O", "4e", 0, 0, 0.3065], ["O", "8g", 0, 0.5, 0.0961]], "relaxed_in": "r²SCAN", "starting_structure": "a measured one from the Crystallography Open Database"}, "ground_state": {"method": "r²SCAN", "program": "dft", "energy_above_hull_meV_per_atom": 0, "magnetic_order": "none"}, "notes_on_the_results": {"notes": ["Without the coupling, neither edge is a threefold level that lies clear of the other bands, so no split-off energy is given."]}, "run_times": {"this_property": ["r²SCAN+SOC single point with band energies (12 atoms, 64 k-points, with a search for the band edges): 32 s on 16 vCPUs (AMD EPYC)."]}}